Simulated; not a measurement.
{"formula": "SrLaMgTaO6", "space_group": "Pc", "property": "surface energy and band edges", "of": {"face": "(0 0 1)", "terminations": ["2 O, with MgTa at 0.29 Å beneath it as cut", "SrLaO2, with 2 O at 1.67 Å beneath it as cut"]}, "method": {"name": "r²SCAN on a slab", "program": "dft"}, "notes": ["Those differ slightly, which adds to the error of any difference between the runs, and can by itself fail a check.", "The cut breaks 9.4 La–O (2.46 to 2.86 Å), 9.4 Sr–O (2.53 to 2.83 Å), 3.1 Mg–O (2.09 Å) and 3.1 Ta–O (1.97 Å) bonds per nm², for the two new faces together.", "The slab's two sides differ, so its energy and stress are their means, and any pair of numbers is in the order of the terminations.", "The slab is bare and stoichiometric. A learned potential (PET-OMat) chose its cut.", "The values leave out spin–orbit coupling.", "The remaining notes are on the crystal's structure and ground state.", "In a wide-gap oxide of Ti, V, Nb, Ta, Mo or W, the gap in r²SCAN is typically 0 to 15% below the measured edge of absorption, by our tests."], "caution": "Some of these results are doubtful; see the notes after them.", "values": {"mean_surface_energy_J_per_m2": null, "ionisation_energy_eV": null, "electron_affinity_eV": null}, "structure": {"cell": {"a": 5.629, "b": 5.666, "c": 9.751, "beta": 125.24}, "sites": [["Sr", "2a", 0, 0.2248, 0], ["La", "2a", 0.4856, 0.2854, 0.4982], ["Mg", "2a", 0.2448, 0.248, 0.7501], ["Ta", "2a", 0.7448, 0.247, 0.2497], ["O", "2a", 0.0004, 0.4804, 0.7882], ["O", "2a", 0.068, 0.0427, 0.2914], ["O", "2a", 0.4407, 0.4652, 0.2169], ["O", "2a", 0.5013, 0.0345, 0.7092], ["O", "2a", 0.5651, 0.2691, 0.0067], ["O", "2a", 0.9074, 0.2355, 0.4943]], "relaxed_in": "r²SCAN", "starting_structure": "a calculated one from the Materials Project", "slab": {"atoms": 60, "thickness_A": 23.9, "surface_cell": {"a": 5.63, "b": 5.67, "gamma": 90.0}}}, "ground_state": {"method": "r²SCAN", "program": "dft", "energy_above_hull_meV_per_atom": 0, "magnetic_order": "none"}, "notes_on_the_results": {"notes": ["As cut, the slab has an electric field inside, from a polar cut or from charge that passes between its sides, and it wasn't relaxed. Another termination of this face needn't have one. Such a field tilts a slab's levels, and makes its energy depend on its thickness. So its figures are unreliable, and none is given as a value."], "on_the_method": {"known_error": "None applies, since it gives no value."}}, "run_times": {"this_property": ["The learned potential PET-OMat, first guess at the structure, which DFT may not use (20 atoms): 13 s on 4 vCPUs (Intel Xeon).", "The learned potential PET-OMat, screening and relaxations of candidate slabs, 4 runs (at most 128 atoms): from 1.8 min (1 face) to 13 min (14 faces) on 16 vCPUs (AMD EPYC), summing to 24 min.", "r²SCAN relaxation in a fixed cell, 2 runs (40 atoms, 9 k-points, cell with vacuum, 7 steps): 84 s to 1.7 min each on 4 vCPUs.", "r²SCAN single point, 5 runs: from 17 s (20 atoms, 60 k-points) to 96 s (40 atoms, 12 k-points, cell with vacuum) on 4 vCPUs (Intel Xeon), summing to 3.8 min.", "r²SCAN relaxation in a fixed cell, 4 runs (9 k-points, cell with vacuum): from 32 s (60 atoms, 6 steps) to 54 s (60 atoms, 8 steps) on 16 vCPUs (AMD EPYC), summing to 2.6 min.", "r²SCAN single point, 13 runs: from 12 s (40 atoms, 6 k-points, cell with vacuum) to 6.3 min (100 atoms, 60 k-points, cell with vacuum) on 16 vCPUs, summing to 17 min.", "r²SCAN single point, 3 runs: from 22 s (20 atoms, 4×4×4 k-mesh) to 32 s (40 atoms, 6 k-points, cell with vacuum) on 4 vCPUs (AMD EPYC), summing to 85 s.", "r²SCAN single point with band energies, 3 runs (60 atoms, 12 k-points, bands at 29 k-points, cell with vacuum): 69 to 83 s each on 16 vCPUs (AMD EPYC), summing to 3.9 min.", "r²SCAN single point with band energies, 2 runs (20 atoms, bands at 1 k-point): 12 s (24 k-points) and 15 s (36 k-points) on 4 vCPUs (AMD EPYC).", "HSE06 single point with band energies (20 atoms, 24 k-points, bands at 2 k-points): 25 s on 16 vCPUs (AMD EPYC).", "HSE06 single point, 3 runs (40 atoms, 6 k-points, cell with vacuum): 34 to 69 s each on 16 vCPUs (AMD EPYC), summing to 2.9 min.", "r²SCAN single point, 2 runs (60 atoms, cell with vacuum): 2.2 min (16 k-points) and 11 min (100 k-points) on 16 vCPUs (AMD EPYC).", "Together these used 18 vCPU-hours.", "These runs were for 6 cuts of its faces together."]}}